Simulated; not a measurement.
{"material": "amorphous SiO₂/largely crystalline HfO₂ with an oxide layer of 50% Nb and 50% Tl", "family": "dipole layers between amorphous silica and largely crystalline hafnia", "design": {"dopant": "Nb", "codopant": "Tl", "share": 50}, "added_cations_1e14_per_cm2": {"Nb": 3.63, "Tl": 3.63}, "method": "Learned potentials made this structure. NEP89 quenched the two films, and PET-MAD relaxed them, and then, with every mass set to 25 u, melted the middle of the stack at 5000 K, held it at 3200 K for 4.5 ps, cooled it to 1400 K in 9 ps and then to 100 K, and relaxed it. r²SCAN at 500 eV (PAW, Γ point, dipole correction) then relaxed it for up to 12 steps, towards 0.12 eV/Å. Atoms tagged 0 stayed where the potentials put them, and those tagged 2 moved as one body. The undoped stacks' and crystalline oxides' values were calculated beforehand in the DFT code, with the same PAW files. A threshold shift is the vacuum step of a blank, which is the same stack with a layer of HfO₂, less this stack's.", "check_against_measurements": "This method missed its check: for six elements, differences between mean shifts were 0.32 V off, where 0.25 was allowed and predicting no change gives 0.44. That supports a large change's direction, and not its size. The other quantities are unchecked. No measured shift was compared for Nb. No measured shift was compared for Tl.", "limits": "There is no silicon channel, gate metal or fixed charge, and the layer was put at the interface by hand. The potentials have no explicit long-range electrostatics. PET-MAD's energies favour large dipoles more than r²SCAN's do, so it probably exaggerates differences between layers. The slab's free faces can set its gap. The melt's height is fixed by an assumed volume for each oxide, which the added thickness mostly repeats.", "note": "This is one small glass. Its step scatters from glass to glass by 0.6 to 1.2 V, depending on the layer, so only the mean of many is a prediction. A state's shares are as the DFT code divides it among the atoms, and another division would give other shares.", "zero_of_the_shifts": "The blank only adds HfO₂ to HfO₂, which should shift nothing, yet its vacuum step lies 0.26 ± 0.05 V from that of the stack with no layer, for an unknown cause. So the zero of these shifts is unsure by about that much, and those from the blank were mostly more negative than the measured ones.", "threshold_shift_of_all_cells_V": {"mean": -0.577, "standard_error": 0.077, "cells": 125, "mean_from_the_stack_with_no_layer": -0.313}, "r2SCAN": {"vacuum_step_hafnia_less_silica_eV": -1.516, "slab_gap_eV": 3.44, "highest_filled_state_shares": {"O": 0.62, "Si": 0.03, "Hf": 0.01, "Tl": 0.33, "Nb": 0.02}, "lowest_empty_state_shares": {"O": 0.34, "Si": 0.0, "Hf": 0.12, "Tl": 0.04, "Nb": 0.49}, "threshold_shift_V": -0.161, "largest_force_left_eV_per_angstrom": 0.095, "dopants": {"Nb": {"effective_coordination_number": 3.97, "oxygen_bond_angstrom": 1.874, "share_of_its_oxygens_on_Si": 0.07, "share_of_its_oxygens_on_Hf": 0.53}, "Tl": {"effective_coordination_number": 3.21, "oxygen_bond_angstrom": 2.62, "share_of_its_oxygens_on_Si": 0.15, "share_of_its_oxygens_on_Hf": 0.46}}, "Si_O_Si_bridges": 47, "oxygens_on_one_Si": 2, "O_O_bonds": 0}, "structure_from_the_learned_potentials": {"cell_angstrom": [10.5, 10.5, 30.0], "elements": "O O O O Si O O Si Si Si O O Si O O O O Si Si O O O O O Si Si O Si O O O O O Si Si Si O Si Si Si Si O O O O O O Si O O O O O O O O O O Si Si Si O O Si O O Si O O O Si O O O Hf O O Hf O O O Hf O O Hf O Hf Hf O O O O Hf Hf Hf O O O Hf Hf O O O O O O O Hf Hf Hf Hf O O Hf Hf O O O O Hf O O Hf Hf O Hf O Hf O O O Hf O O O O O O Hf O O O O O Tl Nb Nb Tl O O O O Tl Nb O Nb O O O Tl O O O O", "tags": "01001011111001110110111010011010100000000111001001101010000100000110111021211212122221222112111221122222221111111222111112112112121212122222121111111111111111111111", "positions_angstrom": [[6.782, 2.084, 7.695], [7.732, 8.415, 10.722], [2.41, 1.189, 8.492], [6.141, 0.869, 5.455], [1.058, 6.635, 12.326], [6.708, 7.78, 6.724], [6.924, 5.998, 10.386], [0.045, 0.955, 11.735], [0.217, 5.417, 9.938], [6.864, 8.726, 12.074], [2.569, 0.981, 17.167], [4.824, 8.987, 5.576], [7.979, 6.825, 7.142], [4.947, 2.146, 12.179], [4.47, 6.193, 10.129], [0.576, 5.083, 12.874], [10.348, 5.186, 8.377], [2.51, 0.327, 9.89], [8.151, 7.02, 9.992], [9.706, 1.882, 8.098], [1.491, 0.844, 11.017], [7.572, 1.778, 18.92], [1.299, 6.388, 10.705], [5.014, 4.557, 7.892], [5.277, 0.816, 11.278], [10.426, 5.354, 6.762], [1.465, 5.712, 6.31], [1.03, 3.717, 12.095], [2.171, 9.304, 9.491], [2.702, 5.34, 8.588], [0.589, 3.939, 10.533], [10.083, 3.88, 6.205], [0.184, 2.385, 12.537], [9.359, 0.531, 8.932], [7.016, 2.098, 6.082], [4.957, 0.007, 6.184], [5.346, 5.989, 5.634], [6.513, 0.741, 8.552], [1.21, 9.049, 8.216], [5.143, 7.518, 6.243], [9.977, 2.309, 6.551], [9.34, 6.075, 10.51], [10.183, 10.285, 12.785], [5.145, 4.82, 12.199], [9.336, 6.486, 6.266], [7.905, 10.429, 8.571], [3.927, 0.284, 10.616], [2.366, 6.455, 7.461], [0.948, 1.643, 6.216], [6.001, 10.11, 12.079], [6.209, 1.243, 10.042], [7.331, 5.355, 7.331], [10.294, 7.666, 12.446], [8.602, 1.874, 5.742], [4.082, 3.581, 10.137], [1.222, 7.476, 8.006], [6.362, 3.542, 5.682], [3.753, 7.246, 7.107], [2.174, 0.802, 6.896], [5.584, 6.152, 11.301], [5.979, 4.816, 6.612], [10.334, 9.829, 8.491], [5.356, 10.391, 7.781], [4.13, 4.898, 9.209], [1.809, 9.721, 6.868], [2.327, 7.062, 13.16], [4.186, 3.534, 11.762], [3.577, 0.885, 6.076], [9.459, 0.9, 10.516], [5.797, 7.474, 12.223], [9.611, 8.84, 13.317], [8.545, 7.534, 8.462], [7.662, 5.63, 22.718], [9.251, 4.278, 20.166], [2.41, 6.749, 23.015], [2.476, 1.801, 20.838], [9.414, 1.799, 20.822], [9.412, 1.498, 23.016], [9.444, 9.561, 20.639], [7.66, 8.156, 22.526], [7.644, 9.775, 18.9], [4.16, 4.166, 24.115], [4.152, 2.909, 22.532], [5.911, 8.122, 24.478], [2.41, 1.501, 23.016], [7.754, 6.262, 14.809], [5.912, 6.748, 23.01], [4.16, 9.415, 24.113], [2.413, 5.315, 24.545], [0.851, 7.088, 18.91], [9.377, 1.733, 17.277], [0.657, 8.156, 22.529], [7.684, 8.286, 20.384], [2.683, 0.634, 19.126], [4.159, 3.224, 20.461], [5.914, 5.314, 24.538], [0.658, 2.907, 22.534], [5.941, 9.521, 20.786], [5.962, 0.415, 19.38], [5.912, 1.498, 23.015], [9.411, 2.871, 24.486], [2.408, 8.123, 24.484], [5.91, 0.062, 24.541], [2.412, 0.064, 24.542], [4.16, 0.384, 22.722], [7.66, 2.906, 22.53], [5.847, 4.373, 20.758], [9.642, 5.916, 18.815], [7.52, 3.223, 20.455], [0.62, 3.2, 20.357], [4.165, 8.398, 20.403], [5.958, 6.019, 17.054], [7.646, 6.768, 18.955], [0.66, 9.411, 24.113], [7.661, 9.411, 24.111], [9.412, 0.061, 24.543], [0.821, 4.579, 18.796], [2.422, 7.05, 20.931], [2.377, 4.316, 20.778], [9.321, 0.527, 19.178], [8.986, 4.774, 17.185], [7.661, 0.381, 22.724], [2.431, 5.755, 19.344], [5.751, 5.764, 19.037], [9.41, 8.12, 24.481], [0.62, 8.432, 20.402], [2.33, 9.541, 20.376], [7.662, 4.164, 24.111], [5.946, 1.766, 20.928], [9.41, 5.314, 24.54], [4.329, 9.808, 18.827], [0.661, 4.163, 24.118], [0.452, 0.049, 15.748], [5.91, 2.874, 24.483], [5.876, 7.05, 20.798], [0.661, 0.38, 22.723], [0.663, 5.628, 22.724], [2.41, 2.873, 24.488], [9.413, 6.747, 23.011], [4.152, 8.158, 22.528], [0.243, 9.705, 18.374], [4.16, 5.632, 22.723], [4.364, 1.82, 18.99], [9.468, 7.01, 20.766], [8.05, 4.297, 13.537], [0.822, 1.599, 16.684], [7.498, 6.981, 16.424], [2.658, 5.873, 15.064], [2.663, 3.561, 12.336], [0.783, 1.73, 18.923], [9.9, 8.483, 14.851], [6.895, 4.04, 18.599], [4.399, 9.117, 15.858], [8.03, 3.183, 17.274], [7.984, 8.868, 13.206], [0.226, 8.731, 16.557], [7.039, 2.994, 15.83], [1.811, 7.987, 16.393], [1.163, 2.97, 15.659], [4.25, 3.12, 16.371], [4.056, 7.044, 18.924], [6.762, 8.59, 16.194], [4.017, 4.516, 18.818], [9.411, 7.394, 17.208]]}, "structure_after_r2SCAN": {"cell_angstrom": [10.5, 10.5, 30.0], "elements": "O O O O Si O O Si Si Si O O Si O O O O Si Si O O O O O Si Si O Si O O O O O Si Si Si O Si Si Si Si O O O O O O Si O O O O O O O O O O Si Si Si O O Si O O Si O O O Si O O O Hf O O Hf O O O Hf O O Hf O Hf Hf O O O O Hf Hf Hf O O O Hf Hf O O O O O O O Hf Hf Hf Hf O O Hf Hf O O O O Hf O O Hf Hf O Hf O Hf O O O Hf O O O O O O Hf O O O O O Tl Nb Nb Tl O O O O Tl Nb O Nb O O O Tl O O O O", "tags": "01001011111001110110111010011010100000000111001001101010000100000110111021211212122221222112111221122222221111111222111112112112121212122222121111111111111111111111", "positions_angstrom": [[6.782, 2.084, 7.695], [7.817, 8.418, 10.752], [2.41, 1.189, 8.492], [6.141, 0.869, 5.455], [1.114, 6.673, 12.313], [6.708, 7.78, 6.724], [6.922, 6.029, 10.322], [0.086, 1.016, 11.7], [0.233, 5.442, 9.934], [6.952, 8.728, 12.103], [3.171, 1.404, 17.227], [4.824, 8.987, 5.576], [7.979, 6.825, 7.142], [4.968, 2.125, 12.172], [4.471, 6.187, 10.146], [0.644, 5.124, 12.851], [10.348, 5.186, 8.377], [2.538, 0.325, 9.887], [8.177, 7.026, 9.991], [9.706, 1.882, 8.098], [1.532, 0.9, 10.993], [8.227, 2.272, 19.014], [1.28, 6.465, 10.679], [5.014, 4.557, 7.892], [5.301, 0.79, 11.282], [10.426, 5.354, 6.762], [1.465, 5.712, 6.31], [1.098, 3.754, 12.08], [2.172, 9.307, 9.49], [2.702, 5.34, 8.588], [0.679, 3.983, 10.516], [10.083, 3.88, 6.205], [0.219, 2.443, 12.512], [9.359, 0.531, 8.932], [7.016, 2.098, 6.082], [4.957, 0.007, 6.184], [5.346, 5.989, 5.634], [6.513, 0.741, 8.552], [1.21, 9.049, 8.216], [5.143, 7.518, 6.243], [9.977, 2.309, 6.551], [9.346, 6.063, 10.526], [10.244, 10.336, 12.73], [5.207, 4.807, 12.18], [9.336, 6.486, 6.266], [7.905, 10.429, 8.571], [3.956, 0.246, 10.614], [2.366, 6.455, 7.461], [0.948, 1.643, 6.216], [6.059, 10.093, 12.071], [6.217, 1.239, 10.042], [7.331, 5.355, 7.331], [10.351, 7.678, 12.576], [8.602, 1.874, 5.742], [4.099, 3.577, 10.132], [1.222, 7.476, 8.006], [6.362, 3.542, 5.682], [3.753, 7.246, 7.107], [2.174, 0.802, 6.896], [5.619, 6.151, 11.289], [5.979, 4.816, 6.612], [10.334, 9.829, 8.491], [5.356, 10.391, 7.781], [4.13, 4.898, 9.209], [1.809, 9.721, 6.868], [2.436, 7.097, 13.053], [4.235, 3.526, 11.754], [3.577, 0.885, 6.076], [9.48, 0.941, 10.502], [5.906, 7.444, 12.248], [9.706, 8.933, 13.367], [8.545, 7.534, 8.462], [8.311, 6.17, 22.819], [9.894, 4.775, 20.269], [3.059, 7.289, 23.115], [3.116, 2.32, 20.922], [10.069, 2.301, 20.915], [10.061, 2.038, 23.116], [10.111, 10.065, 20.709], [8.309, 8.696, 22.626], [8.269, 10.259, 19.006], [4.809, 4.706, 24.215], [4.801, 3.449, 22.632], [6.56, 8.662, 24.578], [3.059, 2.041, 23.117], [8.335, 6.58, 14.926], [6.561, 7.288, 23.11], [4.808, 9.955, 24.213], [3.062, 5.855, 24.645], [1.493, 7.573, 19.024], [10.002, 2.2, 17.346], [1.306, 8.696, 22.629], [8.329, 8.793, 20.482], [3.333, 1.149, 19.186], [4.806, 3.735, 20.56], [6.562, 5.854, 24.639], [1.307, 3.447, 22.634], [6.58, 10.046, 20.901], [6.609, 0.921, 19.488], [6.56, 2.038, 23.115], [10.06, 3.411, 24.587], [3.057, 8.663, 24.585], [6.559, 0.602, 24.642], [3.06, 0.604, 24.643], [4.809, 0.924, 22.823], [8.309, 3.446, 22.631], [6.496, 4.892, 20.873], [10.294, 6.395, 18.915], [8.167, 3.732, 20.547], [1.269, 3.671, 20.446], [4.8, 8.92, 20.505], [6.547, 6.577, 17.178], [8.288, 7.245, 19.087], [1.309, 9.951, 24.214], [8.31, 9.951, 24.212], [10.06, 0.601, 24.643], [1.474, 5.055, 18.909], [3.072, 7.576, 21.036], [3.022, 4.831, 20.898], [9.965, 1.01, 19.242], [9.606, 5.246, 17.306], [8.31, 0.921, 22.825], [3.067, 6.246, 19.466], [6.398, 6.268, 19.159], [10.059, 8.66, 24.581], [1.264, 8.919, 20.505], [2.944, 10.056, 20.416], [8.311, 4.704, 24.212], [6.59, 2.287, 21.024], [10.059, 5.854, 24.641], [4.986, 10.307, 18.931], [1.31, 4.703, 24.218], [1.01, 0.492, 15.682], [6.559, 3.414, 24.583], [6.508, 7.577, 20.898], [1.31, 0.92, 22.824], [1.312, 6.168, 22.825], [3.058, 3.413, 24.588], [10.062, 7.287, 23.112], [4.801, 8.698, 22.629], [0.784, 10.189, 18.314], [4.809, 6.172, 22.824], [5.008, 2.333, 19.071], [10.112, 7.522, 20.876], [8.314, 4.69, 13.508], [1.42, 1.988, 16.711], [8.167, 7.398, 16.507], [3.048, 6.174, 14.982], [2.718, 3.58, 12.337], [1.421, 2.196, 19.004], [10.136, 8.872, 14.915], [7.511, 4.526, 18.699], [5.043, 8.938, 16.384], [8.653, 3.647, 17.37], [8.071, 8.898, 13.243], [0.697, 9.206, 16.496], [7.626, 3.46, 15.956], [2.212, 8.37, 16.259], [1.764, 3.399, 15.748], [4.896, 3.628, 16.509], [4.688, 7.565, 19.027], [7.513, 9.033, 16.256], [4.661, 5.027, 18.937], [10.023, 7.822, 17.326]]}, "run_times": ["melt and quench of 2 cells with the learned potential PET-MAD, 64 runs (164 atoms): 2,164 to 11,485 s each on 4 vCPUs (AMD EPYC, Intel Xeon).", "r²SCAN relaxation, 126 runs (164 atoms): 118 to 1,470 s each on 16 vCPUs (AMD EPYC, Intel Xeon).", "HSE06 single point, 4 runs (164 atoms): 446 to 1,003 s each on 16 vCPUs (AMD EPYC, Intel Xeon)."]}